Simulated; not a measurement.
{"formula": "Rh4Pb5", "space_group": "Fmmm", "property": "relaxed structure and formation energy", "method": {"name": "r²SCAN", "program": "dft", "known_error": "On alloys and other crystals with few anions or none in our tests, it missed measured formation enthalpies by 0.05 eV per atom and volumes by 1.5% on average. Its competing phases and elements may have used any of our builds. Put on one zero, their energies agreed within 0.13 meV per atom in nine of ten, but about one magnetic run in fifty ended in another state."}, "notes": ["A learned potential took the relaxation's first steps, and DFT finished it. No distortion of lower symmetry was looked for, except any that an order of spins or orbitals brings, so the crystal may be unstable against one.", "The values with spin–orbit coupling rest on a further run, with no atom moved. All the others leave it out. In our tests on four compounds of Pb, formation energies lay 0.12 eV per atom below measured enthalpies on average without the coupling, and 0.03 below with it.", "The hull is built from a list of measured and predicted phases of these elements, in the same method. Most of those were relaxed by a learned potential and then loosely by DFT, which in a few left the potential's cell as it was.", "In our tests the cohesive energies of 22 transition metals missed by 0.4 eV per atom on average, and a compound carries its elements' errors in proportion.", "Without spin–orbit coupling, which lowers free atoms of Tl, Pb, Bi and Po, the cohesive energy is too high.", "The states at the Fermi level are averaged over about 0.1 eV.", "A label such as Rh1 counts that element's sites, in the structure's order.", "The formation energy is relative to fcc Rh and fcc Pb."], "caution": "Some of these results are doubtful; see the notes after them.", "structure": {"cell": {"a": 5.775, "b": 9.895, "c": 26.708}, "sites": [["Rh", "8f", 0.25, 0.25, 0.25], ["Rh", "8i", 0, 0, 0.0844], ["Rh", "16j", 0.25, 0.25, 0.0814], ["Pb", "8h", 0, 0.1634, 0], ["Pb", "8i", 0, 0, 0.2855], ["Pb", "8i", 0, 0, 0.4117], ["Pb", "16m", 0, 0.1682, 0.1659]], "relaxed_in": "r²SCAN", "before_relaxation": {"source": "a measured one from the Crystallography Open Database", "space_group": "Fmmm", "cell": {"a": 5.711, "b": 9.84, "c": 26.51}, "sites": [["Rh", "8f", 0.25, 0.25, 0.25], ["Rh", "8i", 0, 0, 0.084], ["Rh", "16j", 0.25, 0.25, 0.082], ["Pb", "8h", 0, 0.164, 0], ["Pb", "8i", 0, 0, 0.287], ["Pb", "8i", 0, 0, 0.412], ["Pb", "16m", 0, 0.167, 0.166]]}}, "values": {"formation_energy_eV_per_atom": -0.135, "energy_above_hull_meV_per_atom": 10, "cohesive_energy_eV_per_atom": 4.12, "band_gap_eV": 0.0, "states_at_fermi_level_per_eV_per_atom": 0.38, "unenhanced_sommerfeld_coefficient_mJ_per_K2_per_mol_of_atoms": 0.89, "density_g_per_cm3": 12.6, "volume_Å3_per_atom": 21.2, "magnetic_order": "none", "formation_energy_with_spin_orbit_eV_per_atom": -0.104, "band_gap_with_spin_orbit_eV": 0.0, "states_at_fermi_level_with_spin_orbit_per_eV_per_atom": 0.41, "dimensions_of_bonding": 3, "is_polar": false, "nearest_neighbours_Å": {"Rh–Pb": 2.74}, "neighbours": {"Rh1": "8 Pb (4 at 2.79 and 4 at 3.02 Å) and 2 Rh at 2.89 Å", "Rh2 and Rh3": "6 Pb at 2.74 to 2.89 Å and 4 Rh at 2.87 to 2.89 Å", "Pb1": "6 Rh (4 at 2.75 and 2 at 2.77 Å) and 3 Pb (1 at 3.23 and 2 at 3.36 Å)", "Pb2": "4 Rh at 3.02 Å and 11 Pb at 3.37 to 3.60 Å", "Pb3": "6 Rh (4 at 2.87 and 2 at 2.89 Å) and 1 Pb at 3.37 Å", "Pb4": "5 Rh (1 at 2.74, 2 at 2.79 and 2 at 2.80 Å) and 7 Pb at 3.31 to 3.60 Å"}, "lowest_mixture_of_other_formulas": [{"formula": "RhPb", "space_group": "P-62m", "share_of_atoms": 0.815, "formation_energy_eV_per_atom": -0.156, "structure_is_from": "our own calculations"}, {"formula": "RhPb4", "space_group": "P3_121", "share_of_atoms": 0.185, "formation_energy_eV_per_atom": -0.097, "structure_is_by_analogy": true}], "energy_above_that_mixture_meV_per_atom": 10}, "measured": ["Measured at an unlisted temperature: a = 5.711 Å, b = 9.840 Å and c = 26.510 Å (Mayer and Schubert, Journal of the Less-Common Metals 33, 91, 1973; COD 1522492). The relaxed volume is 2.5% larger. In the measured cell, the relaxed fractional coordinates put every atom within 0.04 Å of its measured place.", "Measured: volume 20.69 Å³/atom (diffraction)."], "notes_on_the_results": {"notes": ["The RhPb in the mixture lies 9 meV per atom below a measured form, which is in space group P6/mmm (COD 1537877).", "Learned potentials relaxed some other structures of this formula and put them higher, and DFT didn't calculate them, so one may still be lower. The nearest is in space group P2_1/m, and is estimated to lie about 40 meV per atom higher.", "The relaxed crystal is itself among the listed phases, one from the Materials Project, and the Materials Project or the COD lists a sample in its space group.", "No lower state came from starting with parallel spins."]}, "run_times": {"relaxation_and_ground_state": ["r²SCAN single point, 2 runs (18 atoms): 20 s (96 k-points, light settings) and 25 s (24 k-points, spin-polarised) on 4 vCPUs (AMD EPYC).", "r²SCAN single point, 3 runs (18 atoms): from 12 s (96 k-points, spin-polarised, light settings) to 21 s (240 k-points) on 16 vCPUs (AMD EPYC), summing to 49 s.", "r²SCAN relaxation (18 atoms, 120 k-points, 5 steps): 20 s on 16 vCPUs (AMD EPYC).", "r²SCAN single point with band energies (18 atoms, 120 k-points, bands at 119 k-points): 29 s on 16 vCPUs (AMD EPYC).", "r²SCAN single point with density of states (18 atoms, 75 k-points, 600-point k-mesh for the density of states): 22 s on 16 vCPUs (AMD EPYC).", "r²SCAN+SOC single point with density of states (18 atoms, 75 k-points, 600-point k-mesh for the density of states): 78 s on 16 vCPUs (AMD EPYC).", "Together these used 56 vCPU-minutes."]}}